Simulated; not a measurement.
{"formula": "K2SO4", "space_group": "Pnma", "property": "phonon spectrum", "method": {"name": "harmonic phonons by finite displacements in r²SCAN", "program": "The DFT code for the forces and phonopy 4.13 for the interpolation, with our own scripts for the force constants and sums", "known_error": "In our tests of r²SCAN on insulators without moments, the highest optical frequency at Γ, without any longitudinal shift, was typically 1.3% from the measured one (91 crystals) and the entropy at 298 K 1.2% (62), with nine in ten within about 6 and 4%, but one soft polar mode was 30% too low."}, "notes": ["The force constants are from frozen waves at 8 distinct wavevectors, on a superlattice that is at least 11 Å across.", "The LO–TO splitting is from Born charges and ε∞ found by perturbation theory with r²SCAN.", "The optical frequencies at Γ are without the shift of the longitudinal modes.", "The sums over the modes are given whether or not the crystal survives to each temperature, and leave out anharmonicity and thermal expansion.", "An instability between the calculated wavevectors could be missed, as could a weak one to a uniform strain.", "The Debye temperature is that of a Debye spectrum with the same mean frequency, and can lie far from the usual one, which rests on the sound waves.", "The dispersion's lines are in the reciprocal axes of the conventional cell, and run from Γ up to the wave that doubles the primitive cell. A point with * is interpolated, which is least sure for the lowest branches, and can make a real mode imaginary. At ζ = 0 the longitudinal modes have their shift for that direction.", "Wavevectors q are in the reciprocal axes of the conventional cell.", "The remaining notes are on the crystal's structure and ground state.", "The gap in r²SCAN is typically 20 to 30% too narrow, by our tests."], "caution": "The crystal's structure or ground state is in some doubt; see the notes after the results.", "values": {"has_imaginary_modes": false, "highest_frequency_cm-1": 1190, "optical_frequencies_at_gamma_cm-1": [47, 50, 69, 73, 76, 84, 88, 90, 92, 96, 102, 102, 102, 104, 106, 108, 110, 111, 113, 116, 118, 121, 122, 125, 126, 128, 130, 134, 135, 139, 140, 142, 145, 146, 146, 150, 155, 160, 160, 161, 168, 172, 177, 186, 187, 439, 442, 443, 444, 445, 448, 449, 450, 601, 604, 605, 605, 606, 607, 608, 610, 612, 612, 616, 623, 978, 978, 979, 979, 1088, 1100, 1100, 1102, 1103, 1106, 1106, 1120, 1142, 1143, 1163, 1164], "highest_longitudinal_frequency_at_gamma_cm-1": 1190, "frequencies_at_zone_boundary_cm-1": {"q = (0, 0, 1/2)": [34, 34, 42, 42, 73, 73, 76, 76, 79, 79, 88, 88, 95, 95, 100, 100, 102, 102, 114, 114, 116, 116, 116, 116, 119, 119, 124, 124, 128, 128, 130, 130, 138, 138, 145, 145, 147, 147, 157, 157, 159, 159, 171, 171, 183, 183, 205, 205, 441, 441, 443, 443, 447, 447, 449, 449, 605, 605, 605, 605, 607, 607, 609, 609, 612, 612, 621, 621, 978, 978, 979, 979, 1095, 1095, 1100, 1100, 1104, 1104, 1130, 1130, 1156, 1156, 1167, 1167], "q = (1/2, 0, 0)": [53, 53, 55, 55, 68, 68, 82, 82, 85, 85, 93, 93, 96, 96, 101, 101, 105, 105, 108, 108, 114, 114, 115, 115, 122, 122, 124, 124, 134, 134, 135, 135, 138, 138, 141, 141, 145, 145, 154, 154, 156, 156, 166, 166, 177, 177, 208, 208, 441, 441, 445, 445, 447, 447, 447, 447, 602, 602, 605, 605, 606, 606, 608, 608, 617, 617, 621, 621, 978, 978, 979, 979, 1092, 1092, 1102, 1102, 1103, 1103, 1122, 1122, 1159, 1159, 1178, 1178], "q = (0, 1/2, 1/2)": [54, 54, 76, 76, 79, 79, 82, 82, 83, 83, 83, 83, 100, 100, 105, 105, 109, 109, 110, 110, 115, 115, 117, 117, 124, 124, 125, 125, 132, 132, 134, 134, 144, 144, 145, 145, 148, 148, 157, 157, 161, 161, 163, 163, 174, 174, 194, 194, 439, 439, 442, 442, 452, 452, 452, 452, 601, 601, 606, 606, 612, 612, 613, 613, 614, 614, 617, 617, 978, 978, 978, 978, 1090, 1090, 1099, 1099, 1118, 1118, 1134, 1134, 1143, 1143, 1168, 1168], "q = (0, 1/2, 0)": [56, 56, 61, 61, 81, 81, 82, 82, 94, 94, 94, 94, 99, 99, 104, 104, 108, 108, 111, 111, 116, 116, 120, 120, 124, 124, 126, 126, 127, 127, 133, 133, 134, 134, 139, 139, 154, 154, 156, 156, 166, 166, 170, 170, 174, 174, 188, 188, 438, 438, 442, 442, 450, 450, 452, 452, 602, 602, 606, 606, 611, 611, 612, 612, 614, 614, 616, 616, 978, 978, 978, 978, 1095, 1095, 1097, 1097, 1118, 1118, 1130, 1130, 1146, 1146, 1166, 1166], "q = (1/2, 0, 1/2)": [66, 66, 66, 66, 68, 68, 69, 69, 73, 73, 97, 97, 98, 98, 104, 104, 104, 104, 112, 112, 114, 114, 115, 115, 120, 120, 126, 126, 129, 129, 134, 134, 135, 135, 138, 138, 150, 150, 154, 154, 159, 159, 171, 171, 185, 185, 195, 195, 442, 442, 446, 446, 447, 447, 447, 447, 603, 603, 605, 605, 607, 607, 608, 608, 617, 617, 620, 620, 978, 978, 979, 979, 1097, 1097, 1102, 1102, 1103, 1103, 1118, 1118, 1164, 1164, 1172, 1172], "q = (1/2, 1/2, 0)": [75, 75, 75, 75, 88, 88, 88, 88, 98, 98, 98, 98, 102, 102, 102, 102, 113, 113, 113, 113, 116, 116, 116, 116, 121, 121, 121, 121, 126, 126, 126, 126, 139, 139, 139, 139, 148, 148, 148, 148, 167, 167, 167, 167, 184, 184, 184, 184, 442, 442, 442, 442, 451, 451, 451, 451, 603, 603, 603, 603, 608, 608, 608, 608, 618, 618, 618, 618, 978, 978, 978, 978, 1094, 1094, 1094, 1094, 1127, 1127, 1127, 1127, 1156, 1156, 1156, 1156], "q = (1/2, 1/2, 1/2)": [76, 76, 76, 76, 85, 85, 85, 85, 93, 93, 93, 93, 97, 97, 97, 97, 113, 113, 113, 113, 119, 119, 119, 119, 121, 121, 121, 121, 131, 131, 131, 131, 144, 144, 144, 144, 150, 150, 150, 150, 163, 163, 163, 163, 182, 182, 182, 182, 442, 442, 442, 442, 451, 451, 451, 451, 603, 603, 603, 603, 608, 608, 608, 608, 618, 618, 618, 618, 978, 978, 978, 978, 1094, 1094, 1094, 1094, 1124, 1124, 1124, 1124, 1159, 1159, 1159, 1159]}, "dispersion_cm-1": {"(ζ, 0, 0)": {"ζ = 0": [0, 0, 0, 47, 50, 69, 73, 76, 84, 88, 90, 92, 96, 102, 102, 102, 105, 106, 108, 110, 111, 113, 117, 118, 121, 125, 126, 126, 129, 130, 134, 135, 139, 140, 142, 145, 146, 146, 150, 160, 161, 161, 162, 168, 172, 186, 187, 230, 439, 441, 443, 444, 445, 448, 449, 450, 601, 604, 605, 605, 606, 608, 610, 611, 612, 616, 621, 623, 978, 978, 979, 979, 1088, 1100, 1100, 1102, 1103, 1105, 1106, 1142, 1143, 1162, 1164, 1190], "ζ = 1/4*": [30, 30, 51, 52, 58, 74, 74, 76, 83, 86, 90, 95, 95, 96, 99, 104, 105, 106, 109, 110, 117, 117, 117, 119, 120, 121, 125, 130, 131, 132, 132, 135, 137, 137, 139, 142, 143, 149, 152, 154, 159, 159, 165, 169, 171, 184, 194, 223, 440, 444, 444, 444, 444, 448, 449, 449, 601, 603, 605, 606, 606, 608, 608, 609, 614, 617, 621, 622, 978, 978, 979, 979, 1089, 1097, 1100, 1102, 1102, 1105, 1110, 1136, 1150, 1162, 1168, 1187], "ζ = 1/2": [53, 53, 55, 55, 68, 68, 82, 82, 85, 85, 93, 93, 96, 96, 101, 101, 105, 105, 108, 108, 114, 114, 115, 115, 122, 122, 124, 124, 134, 134, 135, 135, 138, 138, 141, 141, 145, 145, 154, 154, 156, 156, 166, 166, 177, 177, 208, 208, 441, 441, 445, 445, 447, 447, 447, 447, 602, 602, 605, 605, 606, 606, 608, 608, 617, 617, 621, 621, 978, 978, 979, 979, 1092, 1092, 1102, 1102, 1103, 1103, 1122, 1122, 1159, 1159, 1178, 1178]}, "(0, ζ, 0)": {"ζ = 0": [0, 0, 0, 47, 50, 69, 73, 76, 88, 90, 92, 93, 96, 102, 102, 102, 105, 106, 108, 110, 111, 113, 117, 118, 121, 122, 125, 126, 128, 130, 134, 138, 139, 140, 142, 145, 146, 146, 155, 160, 161, 161, 168, 172, 177, 186, 187, 214, 439, 441, 443, 444, 445, 448, 449, 450, 601, 604, 605, 606, 607, 608, 610, 612, 612, 616, 616, 623, 978, 978, 979, 979, 1088, 1100, 1100, 1102, 1105, 1106, 1120, 1142, 1143, 1163, 1164, 1173], "ζ = 1/4*": [33, 39, 49, 64, 67, 68, 79, 84, 84, 91, 95, 96, 97, 99, 107, 107, 108, 109, 110, 111, 112, 112, 113, 119, 120, 122, 123, 128, 128, 129, 130, 136, 141, 141, 143, 144, 146, 150, 151, 158, 162, 163, 167, 168, 175, 186, 187, 203, 439, 440, 442, 445, 447, 448, 450, 452, 600, 602, 604, 606, 609, 611, 613, 613, 614, 615, 616, 620, 978, 978, 978, 979, 1089, 1097, 1102, 1103, 1110, 1110, 1125, 1139, 1142, 1157, 1160, 1172], "ζ = 1/2": [56, 56, 61, 61, 81, 81, 82, 82, 94, 94, 94, 94, 99, 99, 104, 104, 108, 108, 111, 111, 116, 116, 120, 120, 124, 124, 126, 126, 127, 127, 133, 133, 134, 134, 139, 139, 154, 154, 156, 156, 166, 166, 170, 170, 174, 174, 188, 188, 438, 438, 442, 442, 450, 450, 452, 452, 602, 602, 606, 606, 611, 611, 612, 612, 614, 614, 616, 616, 978, 978, 978, 978, 1095, 1095, 1097, 1097, 1118, 1118, 1130, 1130, 1146, 1146, 1166, 1166]}, "(0, 0, ζ)": {"ζ = 0": [0, 0, 0, 47, 50, 70, 73, 76, 84, 88, 90, 92, 96, 102, 102, 102, 105, 106, 108, 110, 111, 117, 118, 119, 122, 124, 125, 126, 128, 130, 134, 135, 139, 140, 145, 146, 146, 150, 151, 155, 160, 161, 168, 172, 177, 183, 187, 220, 439, 441, 443, 444, 445, 448, 449, 450, 604, 605, 605, 606, 607, 608, 608, 610, 612, 616, 616, 623, 978, 978, 979, 979, 1088, 1100, 1102, 1103, 1105, 1106, 1120, 1141, 1143, 1163, 1164, 1168], "ζ = 1/4*": [18, 23, 38, 43, 52, 70, 75, 76, 85, 87, 88, 95, 95, 97, 98, 101, 103, 110, 110, 111, 112, 116, 118, 119, 120, 121, 122, 126, 126, 130, 131, 132, 139, 139, 144, 145, 146, 149, 153, 156, 160, 160, 168, 172, 183, 183, 191, 217, 440, 441, 443, 443, 446, 448, 449, 450, 604, 605, 605, 606, 607, 608, 609, 609, 612, 614, 619, 622, 978, 978, 979, 979, 1090, 1100, 1101, 1102, 1103, 1105, 1124, 1136, 1149, 1161, 1165, 1167], "ζ = 1/2": [34, 34, 42, 42, 73, 73, 76, 76, 79, 79, 88, 88, 95, 95, 100, 100, 102, 102, 114, 114, 116, 116, 116, 116, 119, 119, 124, 124, 128, 128, 130, 130, 138, 138, 145, 145, 147, 147, 157, 157, 159, 159, 171, 171, 183, 183, 205, 205, 441, 441, 443, 443, 447, 447, 449, 449, 605, 605, 605, 605, 607, 607, 609, 609, 612, 612, 621, 621, 978, 978, 979, 979, 1095, 1095, 1100, 1100, 1104, 1104, 1130, 1130, 1156, 1156, 1167, 1167]}}, "density_of_states": {"bin_width_cm-1": 100, "percent_of_modes": [16, 41, 1, 0, 10, 0, 14, 0, 0, 5, 3, 11]}, "mean_frequency_cm-1": 406, "mean_frequency_by_element_cm-1": {"K": 127, "S": 676, "O": 478}, "debye_temperature_of_the_mean_frequency_K": 779, "widest_gap_cm-1": 355, "branch_groups": [{"branches": 48, "range_cm-1": [0, 230], "kinetic_energy_percent": {"K": 50, "O": 42}}, {"branches": 8, "range_cm-1": [438, 453], "kinetic_energy_percent": {"O": 100}}, {"branches": 12, "range_cm-1": [599, 623], "kinetic_energy_percent": {"O": 78, "S": 21}}, {"branches": 4, "range_cm-1": [978, 979], "kinetic_energy_percent": {"O": 100}}, {"branches": 12, "range_cm-1": [1088, 1190], "kinetic_energy_percent": {"O": 55, "S": 45}}], "zero_point_energy_meV_per_atom": 75.5, "vibrational_free_energy_meV_per_atom": {"50 K": 75, "100 K": 72, "200 K": 58, "298 K": 36, "600 K": -66, "1000 K": -253}, "vibrational_entropy_J_per_K_mol_atoms": {"50 K": 2.8, "100 K": 8.9, "200 K": 18.2, "298 K": 24.8, "600 K": 38.9, "1000 K": 50.7}, "isochoric_heat_capacity_J_per_K_mol_atoms": {"50 K": 6.0, "100 K": 11.3, "200 K": 15.4, "298 K": 18.0, "600 K": 22.1, "1000 K": 23.7}, "isochoric_specific_heat_at_298_K_J_per_g_K": 0.722, "mean_on_site_force_constant_N_per_m": {"K": 42, "S": 1238, "O": 345}, "rms_displacement_along_one_axis_at_298_K_Å": {"K": 0.133, "S": 0.103, "O": 0.148}, "rms_displacement_along_one_axis_at_0_K_Å": {"K": 0.062, "S": 0.047, "O": 0.072}, "rms_displacement_by_axis_at_298_K_Å": {"K": {"a": 0.125, "b": 0.139, "c": 0.134}, "S": {"a": 0.102, "b": 0.106, "c": 0.102}, "O": {"a": 0.147, "b": 0.151, "c": 0.148}}}, "measured": ["The measured heat capacity is 18.79 J/(K·mol of atoms), at 298 K (quoted by the CRC Handbook of Chemistry and Physics, 2000).", "The measured standard entropy is 25.09 J/(K·mol of atoms), at 298.15 K (assessed by Robie and Hemingway, U.S. Geological Survey Bulletin 2131, 1995).", "A measured heat capacity is at constant pressure, and so tends to lie above one at constant volume. It also includes any share of the spins and of the conduction electrons.", "A measured entropy includes any share of the spins and of the conduction electrons, and what expansion adds, which a value at a fixed volume leaves out.", "Measured: heat capacity 131.5 J/(mol K) (298.15 K, evaluated compilation).", "Measured: heat capacity 132 J/(mol K) (293 K).", "Measured: heat capacity 31.1 cal/(mol K) (II, 298 K).", "Measured: highest zone-centre phonon 1146 cm⁻¹ (powder, Raman).", "Measured: standard entropy 175.56 J/(mol K) (298.15 K).", "Measured: standard entropy 176 J/(mol K) (arcanite).", "Measured: standard entropy 175.56 J/(mol K), or 25.08 J/(K·mol of atoms) (298.15 K)."], "structure": {"cell": {"a": 7.459, "b": 5.74, "c": 10.038}, "sites": [["K", "4c", 0.0115, 0.25, 0.2013], ["K", "4c", 0.3295, 0.25, 0.9105], ["S", "4c", 0.2672, 0.25, 0.58], ["O", "4c", 0.2013, 0.25, 0.4399], ["O", "4c", 0.4652, 0.25, 0.5834], ["O", "8d", 0.1976, 0.0388, 0.6482]], "relaxed_in": "r²SCAN", "starting_structure": "a measured one from the Crystallography Open Database"}, "ground_state": {"method": "r²SCAN", "program": "dft", "energy_above_hull_meV_per_atom": 0, "magnetic_order": "none"}, "notes_on_the_results": {"notes": ["The zone's boundary is listed only where a wave doubles the cell. The softest mode there has 46% of its kinetic energy on O, 37% on K and 17% on S, and moves the atoms mostly along b. O moves furthest.", "The remaining notes are on the crystal's structure and ground state.", "Learned potentials relaxed some other structures of this formula and put them higher, and DFT didn't calculate them, so one may still be lower."]}, "run_times": {"this_property": ["r²SCAN single point (28 atoms, 32 k-points): 20 s on 4 vCPUs (AMD EPYC).", "r²SCAN single point, 109 runs: from 8 s (28 atoms, 32 k-points) to 33 s (56 atoms, 16 k-points) on 16 vCPUs, summing to 29 min.", "r²SCAN DFPT permittivity and Born charges with their ground state (28 atoms, 24 k-points, further k-points of its own for the field's response): 19 s on 16 vCPUs (AMD EPYC).", "phonopy, phonon spectrum and thermal properties from given force constants (28 atoms): 7 s on 4 vCPUs (AMD EPYC).", "phonopy, phonon density of states from given force constants (28 atoms): 2 s on 4 vCPUs (AMD EPYC).", "phonopy, phonon dispersion from given force constants (28 atoms): 2 s on 4 vCPUs (AMD EPYC).", "Together these used 8.0 vCPU-hours."]}}